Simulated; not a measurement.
{"formula": "Ca3Sn2S7", "space_group": "P6_3", "property": "orbital make-up of the electronic states", "method": {"name": "r²SCAN+rVV10, with Löwdin's projections of the states", "program": "our DFT code", "known_error": "In our tests on 61 crystals, our DFT code and VASP agreed within 0.05 eV on a centre and 1 point on a share nine times in ten, but another choice of orbitals often changes a share by 10 to 60% of itself, and typically moves a centre by 0.1 eV, or by 0.3 for an early metal's d and 0.7 for a metal's p."}, "notes": ["Our DFT code projects the states on free atoms' orbitals, made orthogonal by Löwdin's method, and our own script averages over energy, so counts and shares are approximate.", "A shell's centre is the mean energy of the middle 80% of its filled states, over all its element's atoms, and its marks are the means around their 10% and 90% points. Its count includes its share of the bonds, so a formally empty shell has one too.", "Energies are from the valence-band top, and states are counted down to −17 eV. A shell may have gaps between its marks, so its centre is a mean and needn't be a level. Weight in a distant band can pull a mark far out, and the centre too.", "The shares of the highest filled and the lowest empty state are means over any states that are degenerate with them. Those within 0.3 eV can differ, since a flatter band nearby can outweigh that state.", "The rest of the states lies in shells that aren't named, such as most elements' outer s, or in no orbital, as between the atoms. Most metals' empty p shells aren't projected on, so their neighbours' counts and shares take in part of that weight.", "The empty d shell of Ca is projected on for the shares, and not for the counts.", "The d shell of Ca is wide enough to take in part of the neighbours' states, so its weight in the filled states can be too high.", "These states are calculated without spin–orbit coupling, which would split Sn 5p.", "The remaining notes are on the crystal's structure and ground state.", "The gap in r²SCAN+rVV10 is typically 20 to 30% too narrow, by our tests."], "values": {"filled_shells": {"Sn 5s": {"electrons_per_atom": 1.1, "centre_eV": -7.73, "lower_mark_eV": -12.9, "upper_mark_eV": -5.6}, "Sn 5p": {"electrons_per_atom": 2.0, "centre_eV": null, "lower_mark_eV": null, "upper_mark_eV": -2.2}, "S 3p": {"electrons_per_atom": 5.0, "centre_eV": -1.53, "lower_mark_eV": -3.8, "upper_mark_eV": -0.4}}, "shares_within_0.3_eV_of_the_valence_band_top_percent": {"S 3p": 94, "Ca 3d": 3, "Sn 5p": 1, "the rest": 1}, "shares_within_0.3_eV_of_the_conduction_band_bottom_percent": {"S 3p": 48, "Sn 5s": 37, "Ca 3d": 8, "Sn 5p": 1, "the rest": 6}, "shares_of_the_highest_filled_state_percent": {"S 3p": 93, "Ca 3d": 5, "Sn 5p": 2, "the rest": 1}, "shares_of_the_lowest_empty_state_percent": {"S 3p": 49, "Sn 5s": 37, "Ca 3d": 7, "Sn 5p": 1, "the rest": 6}}, "structure": {"cell": {"a": 10.52, "c": 6.448}, "sites": [["Ca", "6c", 0.1237, 0.4113, 0], ["Sn", "2a", 0, 0, 0.0167], ["Sn", "2b", "1/3", "2/3", 0.5844], ["S", "2b", "1/3", "2/3", 0.2179], ["S", "6c", 0.057, 0.8449, 0.2652], ["S", "6c", 0.1099, 0.6243, 0.7484]], "relaxed_in": "r²SCAN+rVV10", "starting_structure": "a calculated one from the Open Quantum Materials Database"}, "ground_state": {"method": "r²SCAN+rVV10", "program": "our DFT code", "energy_above_hull_meV_per_atom": 58, "magnetic_order": "none"}, "notes_on_the_results": {"notes": ["Part of Sn 5p lies far down, among the s bands, which pull its lower mark down to −11.9 eV, and can pull its centre too, which comes out at −5.54 eV, so neither is given as a value."]}, "run_times": {"this_property": ["Our DFT code, r²SCAN+rVV10 single point with density of states, 2 runs (24 atoms, 36 k-points, 324-point k-mesh for the density of states): 62 to 68 s each on 16 vCPUs (AMD EPYC).", "Of these, the runs added for the analysis of the shells (methods run: r²SCAN+rVV10) used 17 vCPU-minutes.", "Of these, the runs added for the analysis of the band edges (methods run: r²SCAN+rVV10) used 18 vCPU-minutes.", "A calculation may also rest on runs that weren't added for it."]}}